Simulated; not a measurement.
{"material": "amorphous La₀.₅Ta₀.₅O₁.₂₂N₀.₅₂ on GaN", "family": "amorphous insulators on GaN and silicon carbide", "design": {"channel": "GaN", "host": "Ta", "guest": "La", "share": 0.5, "nitrogen": 0.3}, "what": "one periodic stack of amorphous La₀.₅Ta₀.₅O₁.₂₂N₀.₅₂ and GaN(0001), with two interfaces", "formula": "Ga120La19Ta19H18N142O52", "method": "Quenched from the melt with the learned potential PET-MAD, and partly relaxed in r²SCAN with the channel's inner planes held. The barriers use this stack's line-up, HSE06 edges for the channel, and dielectric-dependent PBE0 edges for the vibrating glass. The channel is two mirrored halves, whose backs are capped with hydrogen and face each other across a gap.", "check_against_measurements": {"summary": "Barriers for holes were compared with 18 photoemission values from three groups, mostly of simple oxides on GaN. A change of insulator within one group's values was 0.63 eV off, against 1.03 eV for predicting no change, but among the metal oxides alone it was hardly better than predicting no change. Barriers for electrons failed the same check (1.6 eV off, no better than no change), and oxynitrides, the interface's own dipole and the other properties are unchecked.", "properties": {"barrier for holes": {"bar": "missed, with an error in a change of 0.63 eV, where 0.5 was allowed and predicting no change gives 1.03", "least_change_taken_as_resolved": "0.65 eV"}}, "failed": {"barrier for electrons": "an error in a change of 1.63 eV, against a bar of 0.50 and 1.60 for predicting no change"}}, "known_limit": "Against 12 measured cases on GaN and SiC, ten of this method's conduction edges were within about 0.8 eV, as often high as low. MgO's was about 3 eV too low, and that of an oxide of Al and Ti 1.5 eV too high. So a change in the barrier for electrons between insulators was no better than predicting none.", "caveats": ["By our own rule, a cell is partly crystallised if its cations' strongest Bragg peak is over half a perfect crystal's. Glassy ones have 0.15 to 0.4 of it, and some lie between.", "The hybrid's gaps of these glasses can miss those of real films by about 2 eV either way. Silica's is 9.9 eV against a measured 8.9 (Afanas'ev and Stesmans, 2000), and MgO's barriers on GaN are 2.3 eV for holes and 0.1 for electrons, against a measured 1.2 and 2.8 (Supardan and colleagues, 2019)."], "against_photoemission": "This very pair wasn't compared. In the check's La₂O₃ on GaN, the barrier for holes is 0.97 eV below one group's measured value. In the check's Ta₂O₅ on GaN, the insulator's conduction edge over the channel's valence edge is 0.78 eV above one group's measured value, and the barrier for holes is 0.44 eV above one group's measured value. Nitrogen moves the valence edge, and this design may miss by another amount.", "quench_ps": 13.8, "partly_crystallised": false, "strongest_bragg_peak_of_the_cations": 0.314, "barriers_ev": {"electrons": 1.671, "holes": -0.574}, "r2scan_gap_at_one_k_point_ev": 1.081, "largest_force_left_ev_angstrom": 0.359, "structure_from_learned_potential": {"lattice_angstrom": [[9.567, 5.524, 0.0], [-9.567, 5.524, 0.0], [0.0, 0.0, 47.647]], "sites_fractional": [["Ga", 0.0043, 0.5074, 0.5945], ["Ga", 0.1705, 0.8362, 0.5889], ["Ga", 0.997, 0.9991, 0.5893], ["Ga", 0.1628, 0.3302, 0.5818], ["Ga", 0.3336, 0.6681, 0.5896], ["Ga", 0.3358, 0.166, 0.5856], ["Ga", 0.5004, 0.4977, 0.5865], ["Ga", 0.6642, 0.8351, 0.59], ["Ga", 0.5214, 0.0088, 0.5872], ["Ga", 0.664, 0.3343, 0.5878], ["Ga", 0.8365, 0.6723, 0.5903], ["Ga", 0.8173, 0.1563, 0.5875], ["N", 0.1676, 0.6672, 0.5764], ["N", 0.3436, 0.0006, 0.5758], ["N", 0.1655, 0.1648, 0.5743], ["N", 0.3312, 0.4993, 0.5754], ["N", 0.4982, 0.8305, 0.5753], ["N", 0.4995, 0.334, 0.5739], ["N", 0.6665, 0.6678, 0.5757], ["N", 0.8321, 0.9965, 0.575], ["N", 0.6692, 0.1795, 0.571], ["N", 0.8365, 0.5021, 0.5778], ["N", 0.0034, 0.8362, 0.5753], ["N", 0.9937, 0.3314, 0.5786], ["Ga", 0.1664, 0.6666, 0.5351], ["Ga", 0.3349, 0.999, 0.5344], ["Ga", 0.1658, 0.1645, 0.5331], ["Ga", 0.3347, 0.5018, 0.5334], ["Ga", 0.5001, 0.8329, 0.5343], ["Ga", 0.5009, 0.3335, 0.5333], ["Ga", 0.6681, 0.668, 0.5346], ["Ga", 0.833, 0.9987, 0.5342], ["Ga", 0.6663, 0.1681, 0.5321], ["Ga", 0.8342, 0.5005, 0.5356], ["Ga", 0.0001, 0.8332, 0.5346], ["Ga", 0.9965, 0.3337, 0.5346], ["N", 0.0, 0.5, 0.5209], ["N", 0.1667, 0.8333, 0.5209], ["N", 0.0, 0.0, 0.5209], ["N", 0.1667, 0.3333, 0.5209], ["N", 0.3333, 0.6667, 0.5209], ["N", 0.3333, 0.1667, 0.5209], ["N", 0.5, 0.5, 0.5209], ["N", 0.6667, 0.8333, 0.5209], ["N", 0.5, 0.0, 0.5209], ["N", 0.6667, 0.3333, 0.5209], ["N", 0.8333, 0.6667, 0.5209], ["N", 0.8333, 0.1667, 0.5209], ["Ga", 0.0, 0.5, 0.4798], ["Ga", 0.1667, 0.8333, 0.4798], ["Ga", 0.0, 0.0, 0.4798], ["Ga", 0.1667, 0.3333, 0.4798], ["Ga", 0.3333, 0.6667, 0.4798], ["Ga", 0.3333, 0.1667, 0.4798], ["Ga", 0.5, 0.5, 0.4798], ["Ga", 0.6667, 0.8333, 0.4798], ["Ga", 0.5, 0.0, 0.4798], ["Ga", 0.6667, 0.3333, 0.4798], ["Ga", 0.8333, 0.6667, 0.4798], ["Ga", 0.8333, 0.1667, 0.4798], ["N", 0.1667, 0.6667, 0.4664], ["N", 0.3333, 1.0, 0.4664], ["N", 0.1667, 0.1667, 0.4664], ["N", 0.3333, 0.5, 0.4664], ["N", 0.5, 0.8333, 0.4664], ["N", 0.5, 0.3333, 0.4664], ["N", 0.6667, 0.6667, 0.4664], ["N", 0.8333, 1.0, 0.4664], ["N", 0.6667, 0.1667, 0.4664], ["N", 0.8333, 0.5, 0.4664], ["N", 0.0, 0.8333, 0.4664], ["N", 1.0, 0.3333, 0.4664], ["Ga", 0.1667, 0.6667, 0.4253], ["Ga", 0.3333, 1.0, 0.4253], ["Ga", 0.1667, 0.1667, 0.4253], ["Ga", 0.3333, 0.5, 0.4253], ["Ga", 0.5, 0.8333, 0.4253], ["Ga", 0.5, 0.3333, 0.4253], ["Ga", 0.6667, 0.6667, 0.4253], ["Ga", 0.8333, 1.0, 0.4253], ["Ga", 0.6667, 0.1667, 0.4253], ["Ga", 0.8333, 0.5, 0.4253], ["Ga", 0.0, 0.8333, 0.4253], ["Ga", 1.0, 0.3333, 0.4253], ["N", 0.0, 0.5, 0.4119], ["N", 0.1667, 0.8333, 0.4119], ["N", 0.0, 0.0, 0.4119], ["N", 0.1667, 0.3333, 0.4119], ["N", 0.3333, 0.6667, 0.4119], ["N", 0.3333, 0.1667, 0.4119], ["N", 0.5, 0.5, 0.4119], ["N", 0.6667, 0.8333, 0.4119], ["N", 0.5, 0.0, 0.4119], ["N", 0.6667, 0.3333, 0.4119], ["N", 0.8333, 0.6667, 0.4119], ["N", 0.8333, 0.1667, 0.4119], ["Ga", 0.0, 0.5, 0.3708], ["Ga", 0.1667, 0.8333, 0.3708], ["Ga", 0.0, 0.0, 0.3708], ["Ga", 0.1667, 0.3333, 0.3708], ["Ga", 0.3333, 0.6667, 0.3708], ["Ga", 0.3333, 0.1667, 0.3708], ["Ga", 0.5, 0.5, 0.3708], ["Ga", 0.6667, 0.8333, 0.3708], ["Ga", 0.5, 0.0, 0.3708], ["Ga", 0.6667, 0.3333, 0.3708], ["Ga", 0.8333, 0.6667, 0.3708], ["Ga", 0.8333, 0.1667, 0.3708], ["N", 0.1667, 0.6667, 0.3574], ["N", 0.3333, 1.0, 0.3574], ["N", 0.1667, 0.1667, 0.3574], ["N", 0.3333, 0.5, 0.3574], ["N", 0.5, 0.8333, 0.3574], ["N", 0.5, 0.3333, 0.3574], ["N", 0.6667, 0.6667, 0.3574], ["N", 0.8333, 1.0, 0.3574], ["N", 0.6667, 0.1667, 0.3574], ["N", 0.8333, 0.5, 0.3574], ["N", 0.0, 0.8333, 0.3574], ["N", 1.0, 0.3333, 0.3574], ["H", 0.3333, 1.0, 0.336], ["H", 0.1667, 0.1667, 0.336], ["H", 0.3333, 0.5, 0.336], ["H", 0.5, 0.8333, 0.336], ["H", 0.6667, 0.6667, 0.336], ["H", 0.6667, 0.1667, 0.336], ["H", 0.8333, 0.5, 0.336], ["H", 0.0, 0.8333, 0.336], ["H", 1.0, 0.3333, 0.336], ["Ga", 0.998, 0.4942, 0.9976], ["Ga", 0.166, 0.8292, 0.0002], ["Ga", 0.0003, 0.9973, 0.9992], ["Ga", 0.1739, 0.3314, 0.9979], ["Ga", 0.3312, 0.6628, 0.0021], ["Ga", 0.3321, 0.1622, 0.9993], ["Ga", 0.4962, 0.4931, 0.9988], ["Ga", 0.6633, 0.832, 0.0029], ["Ga", 0.4951, 0.9934, 0.0008], ["Ga", 0.665, 0.3315, 0.0013], ["Ga", 0.8331, 0.6637, 0.0028], ["Ga", 0.8331, 0.1648, 0.0087], ["N", 0.1612, 0.6602, 0.0134], ["N", 0.3315, 0.9965, 0.014], ["N", 0.167, 0.1647, 0.0132], ["N", 0.333, 0.4966, 0.0133], ["N", 0.4979, 0.8316, 0.0147], ["N", 0.4976, 0.3297, 0.0137], ["N", 0.6631, 0.6624, 0.0138], ["N", 0.8338, 0.9973, 0.0142], ["N", 0.6638, 0.162, 0.014], ["N", 0.8329, 0.4955, 0.0135], ["N", 1.0, 0.8315, 0.0136], ["N", 0.0047, 0.3306, 0.0124], ["Ga", 0.1656, 0.6662, 0.0544], ["Ga", 0.3325, 0.9998, 0.0547], ["Ga", 0.1672, 0.1669, 0.0541], ["Ga", 0.3336, 0.4992, 0.0544], ["Ga", 0.4994, 0.8333, 0.0554], ["Ga", 0.4989, 0.333, 0.0545], ["Ga", 0.6654, 0.6649, 0.0549], ["Ga", 0.8342, 0.9979, 0.0559], ["Ga", 0.6642, 0.166, 0.0558], ["Ga", 0.8338, 0.4993, 0.0546], ["Ga", 0.0009, 0.8337, 0.0547], ["Ga", 0.0039, 0.3361, 0.0549], ["N", 0.0, 0.5, 0.0679], ["N", 0.1667, 0.8333, 0.0679], ["N", 0.0, 0.0, 0.0679], ["N", 0.1667, 0.3333, 0.0679], ["N", 0.3333, 0.6667, 0.0679], ["N", 0.3333, 0.1667, 0.0679], ["N", 0.5, 0.5, 0.0679], ["N", 0.6667, 0.8333, 0.0679], ["N", 0.5, 0.0, 0.0679], ["N", 0.6667, 0.3333, 0.0679], ["N", 0.8333, 0.6667, 0.0679], ["N", 0.8333, 0.1667, 0.0679], ["Ga", 0.0, 0.5, 0.109], ["Ga", 0.1667, 0.8333, 0.109], ["Ga", 0.0, 0.0, 0.109], ["Ga", 0.1667, 0.3333, 0.109], ["Ga", 0.3333, 0.6667, 0.109], ["Ga", 0.3333, 0.1667, 0.109], ["Ga", 0.5, 0.5, 0.109], ["Ga", 0.6667, 0.8333, 0.109], ["Ga", 0.5, 0.0, 0.109], ["Ga", 0.6667, 0.3333, 0.109], ["Ga", 0.8333, 0.6667, 0.109], ["Ga", 0.8333, 0.1667, 0.109], ["N", 0.1667, 0.6667, 0.1225], ["N", 0.3333, 1.0, 0.1225], ["N", 0.1667, 0.1667, 0.1225], ["N", 0.3333, 0.5, 0.1225], ["N", 0.5, 0.8333, 0.1225], ["N", 0.5, 0.3333, 0.1225], ["N", 0.6667, 0.6667, 0.1225], ["N", 0.8333, 1.0, 0.1225], ["N", 0.6667, 0.1667, 0.1225], ["N", 0.8333, 0.5, 0.1225], ["N", 0.0, 0.8333, 0.1225], ["N", 1.0, 0.3333, 0.1225], ["Ga", 0.1667, 0.6667, 0.1635], ["Ga", 0.3333, 1.0, 0.1635], ["Ga", 0.1667, 0.1667, 0.1635], ["Ga", 0.3333, 0.5, 0.1635], ["Ga", 0.5, 0.8333, 0.1635], ["Ga", 0.5, 0.3333, 0.1635], ["Ga", 0.6667, 0.6667, 0.1635], ["Ga", 0.8333, 1.0, 0.1635], ["Ga", 0.6667, 0.1667, 0.1635], ["Ga", 0.8333, 0.5, 0.1635], ["Ga", 0.0, 0.8333, 0.1635], ["Ga", 1.0, 0.3333, 0.1635], ["N", 0.0, 0.5, 0.177], ["N", 0.1667, 0.8333, 0.177], ["N", 0.0, 0.0, 0.177], ["N", 0.1667, 0.3333, 0.177], ["N", 0.3333, 0.6667, 0.177], ["N", 0.3333, 0.1667, 0.177], ["N", 0.5, 0.5, 0.177], ["N", 0.6667, 0.8333, 0.177], ["N", 0.5, 0.0, 0.177], ["N", 0.6667, 0.3333, 0.177], ["N", 0.8333, 0.6667, 0.177], ["N", 0.8333, 0.1667, 0.177], ["Ga", 0.0, 0.5, 0.218], ["Ga", 0.1667, 0.8333, 0.218], ["Ga", 0.0, 0.0, 0.218], ["Ga", 0.1667, 0.3333, 0.218], ["Ga", 0.3333, 0.6667, 0.218], ["Ga", 0.3333, 0.1667, 0.218], ["Ga", 0.5, 0.5, 0.218], ["Ga", 0.6667, 0.8333, 0.218], ["Ga", 0.5, 0.0, 0.218], ["Ga", 0.6667, 0.3333, 0.218], ["Ga", 0.8333, 0.6667, 0.218], ["Ga", 0.8333, 0.1667, 0.218], ["N", 0.1667, 0.6667, 0.2315], ["N", 0.3333, 1.0, 0.2315], ["N", 0.1667, 0.1667, 0.2315], ["N", 0.3333, 0.5, 0.2315], ["N", 0.5, 0.8333, 0.2315], ["N", 0.5, 0.3333, 0.2315], ["N", 0.6667, 0.6667, 0.2315], ["N", 0.8333, 1.0, 0.2315], ["N", 0.6667, 0.1667, 0.2315], ["N", 0.8333, 0.5, 0.2315], ["N", 0.0, 0.8333, 0.2315], ["N", 1.0, 0.3333, 0.2315], ["H", 0.3333, 1.0, 0.2529], ["H", 0.1667, 0.1667, 0.2529], ["H", 0.3333, 0.5, 0.2529], ["H", 0.5, 0.8333, 0.2529], ["H", 0.6667, 0.6667, 0.2529], ["H", 0.6667, 0.1667, 0.2529], ["H", 0.8333, 0.5, 0.2529], ["H", 0.0, 0.8333, 0.2529], ["H", 1.0, 0.3333, 0.2529], ["O", 0.0385, 0.2392, 0.7807], ["O", 0.176, 0.6683, 0.916], ["La", 0.9465, 0.6011, 0.9292], ["Ta", 0.6764, 0.1583, 0.6479], ["La", 0.7414, 0.8345, 0.8122], ["N", 0.0912, 0.4536, 0.6906], ["O", 0.922, 0.7816, 0.795], ["Ta", 0.2899, 0.9328, 0.8758], ["Ta", 0.1412, 0.4289, 0.7708], ["O", 0.7782, 0.7557, 0.8538], ["O", 0.6679, 0.6653, 0.6722], ["O", 0.173, 0.8321, 0.961], ["La", 0.2953, 0.2524, 0.8573], ["La", 0.9787, 0.175, 0.9338], ["O", 0.5555, 0.3906, 0.6792], ["Ta", 0.9049, 0.2586, 0.6925], ["N", 0.7993, 0.2114, 0.727], ["Ta", 0.3269, 0.8019, 0.9379], ["O", 0.8377, 0.6799, 0.6282], ["La", 0.2702, 0.5689, 0.8817], ["N", 0.5006, 0.4973, 0.9581], ["O", 0.1614, 0.7605, 0.7436], ["O", 0.0448, 0.8455, 0.9124], ["O", 0.7272, 0.0561, 0.6754], ["O", 0.8537, 0.0561, 0.8963], ["Ta", 0.3509, 0.9225, 0.7581], ["O", 0.9555, 0.0401, 0.8301], ["O", 0.52, 0.6795, 0.7891], ["N", 0.4717, 0.0677, 0.8666], ["N", 0.0542, 0.5502, 0.633], ["O", 0.2697, 0.7697, 0.8588], ["La", 0.3821, 0.7424, 0.8146], ["N", 0.8368, 0.3219, 0.6607], ["O", 0.8158, 0.6607, 0.9633], ["N", 0.0059, 0.0173, 0.629], ["N", 0.0089, 0.0083, 0.96], ["La", 0.5262, 0.1334, 0.8168], ["O", 0.7658, 0.4592, 0.8957], ["O", 0.7647, 0.2223, 0.7931], ["La", 0.1335, 0.9791, 0.8068], ["O", 0.9233, 0.5988, 0.7079], ["O", 0.621, 0.2984, 0.6273], ["N", 0.0033, 0.156, 0.6973], ["O", 0.3273, 0.9753, 0.9174], ["O", 0.5935, 0.5769, 0.7427], ["O", 0.249, 0.191, 0.734], ["La", 0.2522, 0.3552, 0.7007], ["O", 0.4893, 0.4727, 0.626], ["Ta", 0.1799, 0.0281, 0.7107], ["Ta", 0.5053, 0.1581, 0.9409], ["O", 0.1731, 0.5134, 0.8057], ["N", 0.3739, 0.4416, 0.9006], ["Ta", 0.3446, 0.3344, 0.9328], ["N", 0.7583, 0.8557, 0.7614], ["O", 0.3502, 0.6515, 0.6287], ["N", 0.6742, 0.0556, 0.6158], ["O", 0.7106, 0.7135, 0.9116], ["O", 0.9735, 0.4642, 0.9602], ["O", 0.6666, 0.8303, 0.964], ["O", 0.556, 0.3412, 0.855], ["La", 0.9515, 0.2444, 0.83], ["O", 0.708, 0.4236, 0.7621], ["O", 0.4663, 0.6587, 0.8551], ["Ta", 0.1528, 0.005, 0.6453], ["O", 0.1819, 0.8722, 0.6271], ["N", 0.3364, 0.1535, 0.9592], ["Ta", 0.0863, 0.6052, 0.7181], ["La", 0.4918, 0.9179, 0.699], ["Ta", 0.1502, 0.9999, 0.9385], ["La", 0.9195, 0.0724, 0.7444], ["Ta", 0.1969, 0.5902, 0.6581], ["O", 0.3376, 0.6856, 0.9641], ["N", 0.4974, 0.0975, 0.6671], ["La", 0.4446, 0.3411, 0.7661], ["O", 0.0241, 0.9296, 0.7354], ["N", 0.5151, 0.1321, 0.7603], ["La", 0.8516, 0.6837, 0.7527], ["O", 0.642, 0.2929, 0.9634], ["O", 0.3686, 0.5631, 0.6744], ["O", 0.6375, 0.1532, 0.9127], ["O", 0.4524, 0.8079, 0.9108], ["O", 0.2935, 0.4521, 0.7492], ["N", 0.318, 0.9168, 0.7973], ["N", 0.3493, 0.2181, 0.808], ["Ta", 0.5778, 0.7376, 0.7488], ["O", 0.6355, 0.7948, 0.6292], ["O", 0.4773, 0.9855, 0.9613], ["Ta", 0.6454, 0.2789, 0.8815], ["La", 0.6033, 0.5652, 0.8732], ["Ta", 0.4553, 0.2384, 0.6567], ["La", 0.9518, 0.9298, 0.8778], ["Ta", 0.5217, 0.6231, 0.6484], ["O", 0.485, 0.2758, 0.9126], ["Ta", 0.7113, 0.2566, 0.7581], ["O", 0.0495, 0.906, 0.6792], ["O", 0.619, 0.8213, 0.7105], ["O", 0.7572, 0.2395, 0.8582], ["Ta", 0.6628, 0.6741, 0.9484], ["O", 0.3195, 0.1647, 0.6241], ["O", 0.1415, 0.3437, 0.8585], ["La", 0.8273, 0.9104, 0.6658], ["O", 0.197, 0.3347, 0.9583], ["N", 0.1794, 0.9953, 0.857], ["N", 0.0293, 0.4764, 0.7491], ["N", 0.2692, 0.1565, 0.6765], ["La", 0.6219, 0.9592, 0.8782], ["N", 0.4474, 0.8291, 0.7513], ["O", 0.6025, 0.9438, 0.8292], ["La", 0.806, 0.5292, 0.6606], ["N", 0.1691, 0.1522, 0.9144], ["O", 0.3199, 0.9878, 0.7184], ["O", 0.2319, 0.7306, 0.6856]]}, "structure_after_r2scan": {"lattice_angstrom": [[9.567, 5.524, 0.0], [-9.567, 5.524, 0.0], [0.0, 0.0, 47.647]], "sites_fractional": [["Ga", 0.0063, 0.5077, 0.5944], ["Ga", 0.1718, 0.8381, 0.5884], ["Ga", 0.9988, 0.0009, 0.5888], ["Ga", 0.1648, 0.3319, 0.5828], ["Ga", 0.3351, 0.6729, 0.5909], ["Ga", 0.3387, 0.1693, 0.5862], ["Ga", 0.5035, 0.5026, 0.5871], ["Ga", 0.6657, 0.8375, 0.5899], ["Ga", 0.5223, 0.01, 0.5877], ["Ga", 0.664, 0.3346, 0.5888], ["Ga", 0.8375, 0.6735, 0.5906], ["Ga", 0.8178, 0.1577, 0.5878], ["N", 0.1693, 0.6691, 0.5763], ["N", 0.3454, 0.0039, 0.5756], ["N", 0.1687, 0.1674, 0.5742], ["N", 0.3326, 0.5026, 0.5762], ["N", 0.4994, 0.8324, 0.5751], ["N", 0.5015, 0.3377, 0.5743], ["N", 0.6689, 0.6705, 0.5754], ["N", 0.8335, 0.9986, 0.5747], ["N", 0.6696, 0.1814, 0.5712], ["N", 0.837, 0.5025, 0.5779], ["N", 0.0042, 0.8371, 0.575], ["N", 0.995, 0.3315, 0.578], ["Ga", 0.1669, 0.6668, 0.5353], ["Ga", 0.3354, 0.9997, 0.5346], ["Ga", 0.1662, 0.1651, 0.5334], ["Ga", 0.3349, 0.5024, 0.5342], ["Ga", 0.5, 0.8329, 0.5345], ["Ga", 0.5014, 0.334, 0.5338], ["Ga", 0.6685, 0.6683, 0.5348], ["Ga", 0.8329, 0.9989, 0.5343], ["Ga", 0.6663, 0.1684, 0.5325], ["Ga", 0.8341, 0.5003, 0.5361], ["Ga", 0.9999, 0.8331, 0.5347], ["Ga", 0.9966, 0.3335, 0.535], ["N", 0.0, 0.5, 0.5209], ["N", 0.1667, 0.8333, 0.5209], ["N", 0.0, 0.0, 0.5209], ["N", 0.1667, 0.3333, 0.5209], ["N", 0.3333, 0.6667, 0.5209], ["N", 0.3333, 0.1667, 0.5209], ["N", 0.5, 0.5, 0.5209], ["N", 0.6667, 0.8333, 0.5209], ["N", 0.5, 0.0, 0.5209], ["N", 0.6667, 0.3333, 0.5209], ["N", 0.8333, 0.6667, 0.5209], ["N", 0.8333, 0.1667, 0.5209], ["Ga", 0.0, 0.5, 0.4798], ["Ga", 0.1667, 0.8333, 0.4798], ["Ga", 0.0, 0.0, 0.4798], ["Ga", 0.1667, 0.3333, 0.4798], ["Ga", 0.3333, 0.6667, 0.4798], ["Ga", 0.3333, 0.1667, 0.4798], ["Ga", 0.5, 0.5, 0.4798], ["Ga", 0.6667, 0.8333, 0.4798], ["Ga", 0.5, 0.0, 0.4798], ["Ga", 0.6667, 0.3333, 0.4798], ["Ga", 0.8333, 0.6667, 0.4798], ["Ga", 0.8333, 0.1667, 0.4798], ["N", 0.1667, 0.6667, 0.4664], ["N", 0.3333, 1.0, 0.4664], ["N", 0.1667, 0.1667, 0.4664], ["N", 0.3333, 0.5, 0.4664], ["N", 0.5, 0.8333, 0.4664], ["N", 0.5, 0.3333, 0.4664], ["N", 0.6667, 0.6667, 0.4664], ["N", 0.8333, 1.0, 0.4664], ["N", 0.6667, 0.1667, 0.4664], ["N", 0.8333, 0.5, 0.4664], ["N", 0.0, 0.8333, 0.4664], ["N", 1.0, 0.3333, 0.4664], ["Ga", 0.1667, 0.6667, 0.4253], ["Ga", 0.3333, 1.0, 0.4253], ["Ga", 0.1667, 0.1667, 0.4253], ["Ga", 0.3333, 0.5, 0.4253], ["Ga", 0.5, 0.8333, 0.4253], ["Ga", 0.5, 0.3333, 0.4253], ["Ga", 0.6667, 0.6667, 0.4253], ["Ga", 0.8333, 1.0, 0.4253], ["Ga", 0.6667, 0.1667, 0.4253], ["Ga", 0.8333, 0.5, 0.4253], ["Ga", 0.0, 0.8333, 0.4253], ["Ga", 1.0, 0.3333, 0.4253], ["N", 0.0, 0.5, 0.4119], ["N", 0.1667, 0.8333, 0.4119], ["N", 0.0, 0.0, 0.4119], ["N", 0.1667, 0.3333, 0.4119], ["N", 0.3333, 0.6667, 0.4119], ["N", 0.3333, 0.1667, 0.4119], ["N", 0.5, 0.5, 0.4119], ["N", 0.6667, 0.8333, 0.4119], ["N", 0.5, 0.0, 0.4119], ["N", 0.6667, 0.3333, 0.4119], ["N", 0.8333, 0.6667, 0.4119], ["N", 0.8333, 0.1667, 0.4119], ["Ga", 0.0, 0.5, 0.3708], ["Ga", 0.1667, 0.8333, 0.3708], ["Ga", 0.0, 0.0, 0.3708], ["Ga", 0.1667, 0.3333, 0.3708], ["Ga", 0.3333, 0.6667, 0.3708], ["Ga", 0.3333, 0.1667, 0.3708], ["Ga", 0.5, 0.5, 0.3708], ["Ga", 0.6667, 0.8333, 0.3708], ["Ga", 0.5, 0.0, 0.3708], ["Ga", 0.6667, 0.3333, 0.3708], ["Ga", 0.8333, 0.6667, 0.3708], ["Ga", 0.8333, 0.1667, 0.3708], ["N", 0.1667, 0.6667, 0.3574], ["N", 0.3333, 1.0, 0.3574], ["N", 0.1667, 0.1667, 0.3574], ["N", 0.3333, 0.5, 0.3574], ["N", 0.5, 0.8333, 0.3574], ["N", 0.5, 0.3333, 0.3574], ["N", 0.6667, 0.6667, 0.3574], ["N", 0.8333, 1.0, 0.3574], ["N", 0.6667, 0.1667, 0.3574], ["N", 0.8333, 0.5, 0.3574], ["N", 0.0, 0.8333, 0.3574], ["N", 1.0, 0.3333, 0.3574], ["H", 0.3333, 1.0, 0.336], ["H", 0.1667, 0.1667, 0.336], ["H", 0.3333, 0.5, 0.336], ["H", 0.5, 0.8333, 0.336], ["H", 0.6667, 0.6667, 0.336], ["H", 0.6667, 0.1667, 0.336], ["H", 0.8333, 0.5, 0.336], ["H", 0.0, 0.8333, 0.336], ["H", 1.0, 0.3333, 0.336], ["Ga", 0.9977, 0.4965, 0.9971], ["Ga", 0.1653, 0.8298, 0.9995], ["Ga", 0.0016, 0.9985, 0.9973], ["Ga", 0.175, 0.3327, 0.9971], ["Ga", 0.3311, 0.6636, 0.0021], ["Ga", 0.332, 0.1629, 0.9988], ["Ga", 0.4973, 0.4946, 0.9988], ["Ga", 0.6631, 0.8319, 0.0021], ["Ga", 0.4952, 0.9939, 0.0012], ["Ga", 0.665, 0.3318, 0.0013], ["Ga", 0.8329, 0.6648, 0.0025], ["Ga", 0.8334, 0.166, 0.008], ["N", 0.1612, 0.6615, 0.0135], ["N", 0.3309, 0.9967, 0.014], ["N", 0.1663, 0.1653, 0.0129], ["N", 0.3333, 0.4973, 0.0134], ["N", 0.4989, 0.832, 0.0149], ["N", 0.4977, 0.3303, 0.0138], ["N", 0.6639, 0.6638, 0.014], ["N", 0.8343, 0.9981, 0.0135], ["N", 0.6643, 0.1623, 0.0144], ["N", 0.8326, 0.4966, 0.0136], ["N", 0.9999, 0.8329, 0.0134], ["N", 0.005, 0.3322, 0.012], ["Ga", 0.1654, 0.6665, 0.0541], ["Ga", 0.3322, 0.9998, 0.0544], ["Ga", 0.167, 0.1668, 0.0535], ["Ga", 0.3335, 0.499, 0.0542], ["Ga", 0.4996, 0.8333, 0.0552], ["Ga", 0.4987, 0.3329, 0.0543], ["Ga", 0.6654, 0.665, 0.0547], ["Ga", 0.8344, 0.9979, 0.0551], ["Ga", 0.6643, 0.166, 0.0556], ["Ga", 0.8338, 0.4996, 0.0544], ["Ga", 0.0009, 0.8341, 0.0542], ["Ga", 0.0042, 0.3364, 0.0543], ["N", 0.0, 0.5, 0.0679], ["N", 0.1667, 0.8333, 0.0679], ["N", 0.0, 0.0, 0.0679], ["N", 0.1667, 0.3333, 0.0679], ["N", 0.3333, 0.6667, 0.0679], ["N", 0.3333, 0.1667, 0.0679], ["N", 0.5, 0.5, 0.0679], ["N", 0.6667, 0.8333, 0.0679], ["N", 0.5, 0.0, 0.0679], ["N", 0.6667, 0.3333, 0.0679], ["N", 0.8333, 0.6667, 0.0679], ["N", 0.8333, 0.1667, 0.0679], ["Ga", 0.0, 0.5, 0.109], ["Ga", 0.1667, 0.8333, 0.109], ["Ga", 0.0, 0.0, 0.109], ["Ga", 0.1667, 0.3333, 0.109], ["Ga", 0.3333, 0.6667, 0.109], ["Ga", 0.3333, 0.1667, 0.109], ["Ga", 0.5, 0.5, 0.109], ["Ga", 0.6667, 0.8333, 0.109], ["Ga", 0.5, 0.0, 0.109], ["Ga", 0.6667, 0.3333, 0.109], ["Ga", 0.8333, 0.6667, 0.109], ["Ga", 0.8333, 0.1667, 0.109], ["N", 0.1667, 0.6667, 0.1225], ["N", 0.3333, 1.0, 0.1225], ["N", 0.1667, 0.1667, 0.1225], ["N", 0.3333, 0.5, 0.1225], ["N", 0.5, 0.8333, 0.1225], ["N", 0.5, 0.3333, 0.1225], ["N", 0.6667, 0.6667, 0.1225], ["N", 0.8333, 1.0, 0.1225], ["N", 0.6667, 0.1667, 0.1225], ["N", 0.8333, 0.5, 0.1225], ["N", 0.0, 0.8333, 0.1225], ["N", 1.0, 0.3333, 0.1225], ["Ga", 0.1667, 0.6667, 0.1635], ["Ga", 0.3333, 1.0, 0.1635], ["Ga", 0.1667, 0.1667, 0.1635], ["Ga", 0.3333, 0.5, 0.1635], ["Ga", 0.5, 0.8333, 0.1635], ["Ga", 0.5, 0.3333, 0.1635], ["Ga", 0.6667, 0.6667, 0.1635], ["Ga", 0.8333, 1.0, 0.1635], ["Ga", 0.6667, 0.1667, 0.1635], ["Ga", 0.8333, 0.5, 0.1635], ["Ga", 0.0, 0.8333, 0.1635], ["Ga", 1.0, 0.3333, 0.1635], ["N", 0.0, 0.5, 0.177], ["N", 0.1667, 0.8333, 0.177], ["N", 0.0, 0.0, 0.177], ["N", 0.1667, 0.3333, 0.177], ["N", 0.3333, 0.6667, 0.177], ["N", 0.3333, 0.1667, 0.177], ["N", 0.5, 0.5, 0.177], ["N", 0.6667, 0.8333, 0.177], ["N", 0.5, 0.0, 0.177], ["N", 0.6667, 0.3333, 0.177], ["N", 0.8333, 0.6667, 0.177], ["N", 0.8333, 0.1667, 0.177], ["Ga", 0.0, 0.5, 0.218], ["Ga", 0.1667, 0.8333, 0.218], ["Ga", 0.0, 0.0, 0.218], ["Ga", 0.1667, 0.3333, 0.218], ["Ga", 0.3333, 0.6667, 0.218], ["Ga", 0.3333, 0.1667, 0.218], ["Ga", 0.5, 0.5, 0.218], ["Ga", 0.6667, 0.8333, 0.218], ["Ga", 0.5, 0.0, 0.218], ["Ga", 0.6667, 0.3333, 0.218], ["Ga", 0.8333, 0.6667, 0.218], ["Ga", 0.8333, 0.1667, 0.218], ["N", 0.1667, 0.6667, 0.2315], ["N", 0.3333, 1.0, 0.2315], ["N", 0.1667, 0.1667, 0.2315], ["N", 0.3333, 0.5, 0.2315], ["N", 0.5, 0.8333, 0.2315], ["N", 0.5, 0.3333, 0.2315], ["N", 0.6667, 0.6667, 0.2315], ["N", 0.8333, 1.0, 0.2315], ["N", 0.6667, 0.1667, 0.2315], ["N", 0.8333, 0.5, 0.2315], ["N", 0.0, 0.8333, 0.2315], ["N", 1.0, 0.3333, 0.2315], ["H", 0.3333, 1.0, 0.2529], ["H", 0.1667, 0.1667, 0.2529], ["H", 0.3333, 0.5, 0.2529], ["H", 0.5, 0.8333, 0.2529], ["H", 0.6667, 0.6667, 0.2529], ["H", 0.6667, 0.1667, 0.2529], ["H", 0.8333, 0.5, 0.2529], ["H", 0.0, 0.8333, 0.2529], ["H", 1.0, 0.3333, 0.2529], ["O", 0.033, 0.2396, 0.7818], ["O", 0.1738, 0.6657, 0.9171], ["La", 0.9465, 0.6106, 0.9281], ["Ta", 0.6723, 0.1499, 0.6487], ["La", 0.7297, 0.8518, 0.8092], ["N", 0.0814, 0.4511, 0.6918], ["O", 0.9122, 0.83, 0.7872], ["Ta", 0.2672, 0.9346, 0.877], ["Ta", 0.1385, 0.4286, 0.7722], ["O", 0.7765, 0.7597, 0.8491], ["O", 0.6614, 0.675, 0.6736], ["O", 0.1677, 0.8313, 0.9607], ["La", 0.2919, 0.2566, 0.8583], ["La", 0.985, 0.1832, 0.9303], ["O", 0.5589, 0.3922, 0.6795], ["Ta", 0.9015, 0.2613, 0.6936], ["N", 0.7795, 0.1965, 0.7271], ["Ta", 0.3258, 0.803, 0.9383], ["O", 0.8407, 0.6816, 0.6283], ["La", 0.2684, 0.576, 0.8822], ["N", 0.5057, 0.4978, 0.9586], ["O", 0.1259, 0.7593, 0.7448], ["O", 0.0782, 0.8622, 0.9071], ["O", 0.7225, 0.0484, 0.676], ["O", 0.8426, 0.0529, 0.8961], ["Ta", 0.3207, 0.9088, 0.7598], ["O", 0.9389, 0.0508, 0.8319], ["O", 0.5088, 0.6703, 0.7912], ["N", 0.4537, 0.0757, 0.8686], ["N", 0.0555, 0.5422, 0.6325], ["O", 0.2582, 0.777, 0.8602], ["La", 0.3638, 0.7422, 0.8141], ["N", 0.8321, 0.3158, 0.6608], ["O", 0.8149, 0.6626, 0.9634], ["N", 0.0105, 0.0242, 0.6279], ["N", 0.0108, 0.0071, 0.9581], ["La", 0.5145, 0.1288, 0.8174], ["O", 0.7724, 0.459, 0.8953], ["O", 0.7575, 0.2245, 0.7941], ["La", 0.1266, 0.0015, 0.806], ["O", 0.9037, 0.5838, 0.7089], ["O", 0.6198, 0.2959, 0.6278], ["N", 0.9969, 0.1572, 0.697], ["O", 0.3352, 0.9805, 0.9193], ["O", 0.5802, 0.5737, 0.743], ["O", 0.2116, 0.1647, 0.7364], ["La", 0.2401, 0.3509, 0.7021], ["O", 0.5019, 0.4908, 0.6263], ["Ta", 0.1636, 0.0178, 0.7096], ["Ta", 0.5081, 0.156, 0.9408], ["O", 0.1578, 0.5069, 0.8078], ["N", 0.3819, 0.4542, 0.9013], ["Ta", 0.3532, 0.343, 0.9324], ["N", 0.713, 0.8667, 0.7564], ["O", 0.3569, 0.6733, 0.63], ["N", 0.6749, 0.0548, 0.6156], ["O", 0.7292, 0.7092, 0.9107], ["O", 0.9699, 0.4735, 0.9599], ["O", 0.6658, 0.8262, 0.9634], ["O", 0.5535, 0.3525, 0.8557], ["La", 0.9478, 0.2595, 0.8312], ["O", 0.6909, 0.4142, 0.7617], ["O", 0.4696, 0.6799, 0.857], ["Ta", 0.1555, 0.0079, 0.6442], ["O", 0.1875, 0.8776, 0.6259], ["N", 0.3364, 0.1545, 0.9593], ["Ta", 0.0745, 0.6072, 0.719], ["La", 0.5323, 0.9754, 0.7095], ["Ta", 0.1602, 0.0102, 0.9374], ["La", 0.9204, 0.0669, 0.7455], ["Ta", 0.1921, 0.5897, 0.6597], ["O", 0.3366, 0.6868, 0.9647], ["N", 0.4968, 0.096, 0.6684], ["La", 0.436, 0.3387, 0.7658], ["O", 0.9797, 0.9077, 0.7264], ["N", 0.5069, 0.1125, 0.759], ["La", 0.8266, 0.6832, 0.7492], ["O", 0.6433, 0.2883, 0.9642], ["O", 0.3383, 0.5288, 0.6694], ["O", 0.635, 0.1554, 0.9126], ["O", 0.4517, 0.8065, 0.912], ["O", 0.2921, 0.4519, 0.7504], ["N", 0.2929, 0.918, 0.7984], ["N", 0.3427, 0.2283, 0.8081], ["Ta", 0.5346, 0.7183, 0.7495], ["O", 0.6403, 0.796, 0.6282], ["O", 0.4789, 0.9856, 0.9623], ["Ta", 0.637, 0.2819, 0.8814], ["La", 0.6036, 0.5781, 0.8707], ["Ta", 0.455, 0.2362, 0.6584], ["La", 0.9411, 0.9288, 0.8762], ["Ta", 0.5162, 0.632, 0.6492], ["O", 0.489, 0.2834, 0.9142], ["Ta", 0.7012, 0.25, 0.7588], ["O", 0.0476, 0.9002, 0.6759], ["O", 0.5245, 0.772, 0.7101], ["O", 0.7402, 0.2336, 0.8575], ["Ta", 0.6642, 0.6733, 0.9471], ["O", 0.3252, 0.1721, 0.6246], ["O", 0.1334, 0.349, 0.8624], ["La", 0.8331, 0.9131, 0.6647], ["O", 0.2018, 0.3398, 0.9582], ["N", 0.1679, 0.0023, 0.8554], ["N", 0.0284, 0.4705, 0.749], ["N", 0.2652, 0.1529, 0.6773], ["La", 0.6053, 0.9601, 0.8767], ["N", 0.398, 0.7949, 0.7583], ["O", 0.5779, 0.9485, 0.828], ["La", 0.8027, 0.5269, 0.6608], ["N", 0.177, 0.1596, 0.9131], ["O", 0.3028, 0.9796, 0.7192], ["O", 0.2003, 0.7225, 0.6861]]}, "definitions": "The barrier for holes is the channel's valence edge less the insulator's, and that for electrons is the insulator's conduction edge less the channel's. By our own rule, the glass's valence edge passes over one filled level for every 20 anions, which in oxides usually puts it 0.2 to 0.7 eV under the highest, and with nitrogen can put it further. Its conduction edge passes over up to as many empty levels that are spread over fewer than ten atoms.", "run_times": ["r²SCAN and HSE06 on the channel's crystal (4 atoms): 11 s on 16 vCPUs (Intel Xeon).", "melt, quench and vibrations of the glass with PET-MAD, 6 runs (93 atoms): 2,244 to 2,349 s each on 4 vCPUs (AMD EPYC).", "r²SCAN relaxation of the glass in the DFT code, 6 runs (93 atoms): 164 to 508 s each on 16 vCPUs (AMD EPYC, Intel Xeon).", "levels of the glass in the DFT code, once with HSE06 and twice with dielectric-dependent PBE0, 6 runs (93 atoms): 208 to 1,402 s each on 16 vCPUs (AMD EPYC, Intel Xeon).", "melt and quench of the insulator on the channel with PET-MAD, 10 runs (280 atoms): 1,127 to 1,968 s each on 16 vCPUs (AMD EPYC).", "r²SCAN relaxation of the stack in the DFT code, 10 runs (370 atoms): 509 to 1,517 s each on 16 vCPUs (AMD EPYC, Intel Xeon)."]}